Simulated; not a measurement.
{"formula": "Ba4YIr3O12", "space_group": "C2/m", "property": "electronic permittivity and Born charges", "method": {"name": "HSE06 perturbation theory, with the ions held, on the structure from r²SCAN, in its magnetic order", "program": "dft", "known_error": "In our tests of HSE06 on 15 magnetic insulators, beside four in which it gave no value or didn't finish, the electronic permittivity was typically 6% from the measured one, and no crystal's mean error was much over 10%, except in two compounds of Eu, whose values were 20 and 51% too high, but no tested crystal had a moment on a 4d or 5d metal."}, "notes": ["The indices and the reflectance, at normal incidence, hold well below the gap and above the vibrations, and the polarisability is by Clausius and Mossotti's relation. A single permittivity is a mean over directions, and the single index and the reflectance follow from the mean electronic permittivity. The principal indices are listed lowest first, and the birefringence is their spread.", "Tensors have x along a and y in the plane of a and b, and a Born tensor is that of the atom at its site's listed position, with a row for each direction of the field. An element's sites are numbered in the structure's order.", "The structure's stability wasn't tested in HSE06.", "The remaining notes are on the crystal's structure and ground state.", "The ground state's two gaps alone don't show whether spin–orbit coupling has inverted the bands.", "The magnetic orders were compared without spin–orbit coupling, which is strong on Ir, and can change which is lowest.", "r²SCAN can choose the wrong magnetic order, or give one to a crystal that really has none."], "caution": "Some of these results are doubtful; see the notes after them.", "structure": {"cell": {"a": 10.121, "b": 5.928, "c": 10.431, "beta": 110.66}, "sites": [["Ba", "4i", 0.1278, 0, 0.3859], ["Ba", "4i", 0.2833, 0, 0.8586], ["Y", "2a", 0, 0, 0], ["Ir", "2d", 0, 0.5, 0.5], ["Ir", "4i", 0.4217, 0, 0.2421], ["O", "4i", 0.2286, 0, 0.1189], ["O", "4i", 0.3798, 0, 0.6186], ["O", "8j", 0.0321, 0.2613, 0.8645], ["O", "8j", 0.1153, 0.2608, 0.6315]], "relaxed_in": "r²SCAN", "starting_structure": "a guess, made by putting other elements into another crystal's structure, and relaxing or resizing it with learned potentials"}, "values": {"electronic_permittivity": 6.14, "refractive_index": 2.48, "principal_refractive_indices": [2.167, 2.201, 2.982], "birefringence": 0.816, "reflectance_below_the_gap": 0.181, "electronic_polarisability_Å3_per_formula_unit": 44.1, "electronic_permittivity_tensor": [[4.84, 0, 0.03], [0, 4.69, 0], [0.03, 0, 8.89]], "born_charges_e": [{"site": "Ba1", "mean": 2.56, "tensor": [[3.12, 0, 0.22], [0, 3.12, 0], [0.06, 0, 1.46]]}, {"site": "Ba2", "mean": 3.16, "tensor": [[2.95, 0, -0.05], [0, 2.76, 0], [-0.09, 0, 3.76]]}, {"site": "Y", "mean": 6.7, "tensor": [[5.48, 0, -0.36], [0, 5.72, 0], [0.5, 0, 8.89]]}, {"site": "Ir1", "mean": 3.7, "tensor": [[1.39, 0, -0.26], [0, 2.6, 0], [-0.54, 0, 7.12]]}, {"site": "Ir2", "mean": 3.31, "tensor": [[3.74, 0, 0.43], [0, 3.64, 0], [0.66, 0, 2.57]]}, {"site": "O1", "mean": -3.02, "tensor": [[-3.35, 0, -1.36], [0, -1.68, 0], [-2.96, 0, -4.01]]}, {"site": "O2", "mean": -1.83, "tensor": [[-2.46, 0, -0.35], [0, -1.56, 0], [-0.65, 0, -1.47]]}, {"site": "O3", "mean": -3.14, "tensor": [[-2.26, -0.88, 0.74], [-1.04, -3.31, 1.45], [1.3, 2.28, -3.84]]}, {"site": "O4", "mean": -1.56, "tensor": [[-1.45, 0.56, -0.03], [0.25, -1.9, 0.31], [0.2, -0.08, -1.31]]}]}, "ground_state": {"method": "r²SCAN", "program": "dft", "energy_above_hull_meV_per_atom": 0, "magnetic_order": "antiferromagnetic"}, "notes_on_the_results": {"notes": ["Where the gap without exact exchange is narrow or closed, as it is here, HSE06's electronic permittivity can be far off.", "Spin–orbit coupling may invert the bands, and these values, which leave it out, could then be far off.", "The remaining notes are on the crystal's structure and ground state.", "Without a U, the gap in r²SCAN of a compound with moments on an open d shell can be several times too narrow."]}, "run_times": {"this_property": ["HSE06 single point (20 atoms, 30 k-points, spin-polarised): 45 s on 16 vCPUs (AMD EPYC).", "HSE06 DFPT permittivity and Born charges with their ground state (20 atoms, 30 k-points, further k-points of its own for the field's response, spin-polarised): 13 min on 32 vCPUs (Intel Xeon).", "Together these used 7.2 vCPU-hours."]}}